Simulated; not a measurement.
{"subject": "A step of wet etching: the Ge–Sn bond of Ge(OH)₃–SnH₃, attacked in water by HO₂⁻, as an oxidant, with 3 further water molecules", "context": "The cluster is a free molecule that stands for one site of GeSn, with no lattice to hold it. The etchant is met in the SC-1 clean. Clusters and etchants are crossed systematically, so this needn't be a workable etch, and one step's rate isn't a film's etch rate.", "cluster_smiles": "[OH][Ge:1]([OH])([OH])[SnH3:2]", "etchant_smiles": "[O-:3][OH:4]", "numbered_atoms": "1 is the centre, 2 leaves it, and 3 or an atom like it attacks, and parts from 4. Protons on N, O, S and halogens are free to move, so the names are of the starting forms.", "total_charge": -1, "method": {"search": "A learned potential (OrbMol-v2), with a correction for the solvent that we fitted to DFT, searched at random for the complexes, intermediates and saddles, with protons passing directly or by way of the other molecules. It kept only paths on which the named etchant breaks the named bond, though a water may bind the centre too, and which leave the cluster's other bonds whole. So an attack by another of the molecules, on another bond or on a capping group may be faster. Most of that search ran on a quicker network that we taught to copy the potential, which then refined the lowest. All structures are closed shells, so no path by way of radicals, or of the solid's own electrons and holes, was searched.", "structures_and_vibrations": "B3LYP-D4 in PySCF, in a C-PCM continuum of water with SMD's radii (but at least 2 Å for metals), then converged the lowest candidates, followed each saddle downhill to both its ends by relaxations in short steps, and gave the vibrations, by differences of its forces. Its basis is def2-SVP on H to F, and def2-TZVP on heavier atoms without the main groups' f functions, with diffuse functions on N, chalcogens and halogens. Every structure, vibration and energy here is from DFT or beyond. ", "energies": "Final energies are single points by PySCF, in the def2-TZVPD basis with density fitting, in SMD's continuum of water at 25 °C, with SMD18's radii for Br and I and at least 2 Å for each metal. Elements past Kr have def2's scalar-relativistic core potentials, and there is no other relativity, no spin–orbit coupling and no counterpoise correction. The second continuum is C-PCM, with 1.2 times the van der Waals radii (1.32 Å for H, and at least 2.4 Å for metals) and no surface tensions. The values in a vacuum are on the same structures. There most ions with two or more negative charges don't bind their last electrons, which only the basis holds in. CCSD(T) is a composite estimate of its basis limit in a vacuum, with ωB97M-V's solvation energy added: Hartree–Fock in quadruple zeta, MP2's correlation extrapolated from triple and quadruple zeta (both by PySCF), and Psi4's DLPNO-CCSD(T) less its local MP2 in triple zeta, with its normal cut-offs, but for a tight one on pairs and looser ones on triples. The bases are jun-cc-pV(n+d)Z for H, B to F and Al to Cl, cc-pwCVnZ for the d block, and aug-cc-pwCVnZ less its highest diffuse shell for the heavier p block, with core potentials from Cu on. The d block's outer cores and the heavier p block's d shells are correlated, and other cores are frozen. On 14 small reactions of ours, the local approximation was 0.014 eV (0.6% of their mean size) from canonical CCSD(T) on average, and at most 0.04 eV (3%), and bound every complex a little too weakly.", "charges_and_bond_orders": "Charges, Wiberg's bond orders (both in intrinsic atomic orbitals) and frontier levels are ωB97M-V's in SMD. Atoms are numbered by their lines in that point's own structure, and angles are in degrees.", "free_energies": "A free energy adds to each method's energy the zero-point and thermal terms of a rigid rotor and harmonic oscillator, with Grimme's free-rotor entropy for soft modes, at 1 mol/L. Each state is the lowest arrangement that was found for it, with no symmetry number or entropy of conformers, so values are for one bond. Changes of conformer and of hydrogen bonds, the moves of protons away from an intermediate's centre or within the reactants' and products' complexes, and a metal's uptake of water are all taken to be fast.", "barriers_and_rates": "The barrier is the largest rise in free energy along the path, from the separate reactants, their complex, or any intermediate that is reached before that rise's top. B3LYP-D4, with estimated thermal terms, judges which minima off the path are so reached. But where such a minimum seemed deep enough to raise the barrier, and its way in lay within about 30 kJ/mol of that top, ωB97M-V at 25 °C settles it for all methods. Every method's barrier is along the path that is lowest by ωB97M-V, which needn't be its own lowest. Rates are Eyring's, with no tunnelling or recrossing. The continuum is that of pure water at 25 °C at every temperature, which is a rough stand-in for a hot or concentrated bath, and its own entropy is counted in the energy. Bringing molecules together costs a gas's entropy here, so a barrier from the separate reactants probably grows too fast with temperature, by roughly 15 kJ/mol in 100 K, and these rates give no reliable activation energy."}, "known_errors": "These calculations missed their check against measurements, in every method. On 31 measured rates of molecules in water, ωB97M-V's barriers are 13 kJ/mol (17%) off on average, which is over a hundredfold in rate. It orders 49 of 53 clearly different pairs of molecules' rates rightly, but its differences are about as far off as the measured ones are large. Against 19 etch rates of Si, Ge and their compounds, each taken as one site's barrier, it's 27 kJ/mol (30%) off, and orders only 16 of 21 clear pairs rightly, so it doesn't predict selectivities. Its 22 activation energies are 30 kJ/mol (51%) too low on average. No molecule tested an oxidation, fluoride's attack on Si, or any bond of Si or Ge but Si–O, and nothing tested HfO₂, ZrO₂, a low-k film or any III–V compound but AlN. In our oxidations by peroxides, ωB97M-V is on average 14 kJ/mol (about 12% of the barrier) above CCSD(T) at 100 highest saddles whose O–O is over 1.7 Å, by up to 49, but on average level with it at 292 shorter ones. So a barrier with a long O–O is probably too high, and its choice between two mechanisms with unlike O–O lengths is unreliable. The products' complex is the lowest oxidised form that was found, which may lie further steps beyond the last saddle. In our own tests, three new searches in place of the one, with an earlier and less thorough way of following them up, moved 102 barriers by 4 kJ/mol (6%) on average, 13 of them by over 10, and by at most 26. Converging and vibrating the structures again in a triple-zeta basis on every atom moved 21 smaller cases' barriers by 1.2 kJ/mol (1.4%) on average, and by at most 4. The forces leave out the grid's response. Adding it, on a finer grid, moved 34 structures' free energies by 0.3 kJ/mol on average (0.4% of a typical barrier), and by at most 3.", "separate_reactants": {"about": "The zero of every level is the cluster alone at 1 mol/L, and the etchant together with its waters at 1 mol/L, each in the continuum. The etchant's waters are arranged as in a further search, for forms with fewer hydrogen bonds, whose softer vibrations lower the free energy. ", "cluster": {"centre": "Ge2", "centre's_charge": 1.27, "centre's_neighbours": [{"atoms": "Ge2–Sn5", "group": "SnH₃, which leaves", "length_ang": 2.63, "bond_order": 0.86, "charge": 0.58}, {"atoms": "Ge2–O1", "group": "OH", "length_ang": 1.817, "bond_order": 0.73, "charge": -0.89, "hydrogen_bonds_accepted": 0, "angle_from_the_leaving_atom": 115}, {"atoms": "Ge2–O3", "group": "OH", "length_ang": 1.804, "bond_order": 0.75, "charge": -0.89, "hydrogen_bonds_accepted": 0, "angle_from_the_leaving_atom": 118}, {"atoms": "Ge2–O4", "group": "OH", "length_ang": 1.81, "bond_order": 0.74, "charge": -0.89, "hydrogen_bonds_accepted": 0, "angle_from_the_leaving_atom": 117}], "highest_filled_eV": -9.668, "lowest_empty_eV": 0.619}, "etchant_with_its_waters": {"molecules": "HO₂⁻ + 3 H₂O", "highest_filled_eV": -8.871, "imaginary_modes_counted_as_real_per_cm": ["54i"]}}, "mechanism": "oxidation in several steps", "lowest_path_found": [{"point": "the reactants' complex", "molecules": "GeSnH₅O₃⁻ + H₂O₂ + 3 H₂O", "free_energy_at_25_C_kJ_per_mol": {"ωB97M-V": 21.5, "PBE0-D3(BJ)": 16.8, "r²SCAN-D4": 11.9, "LC-ωPBE-D3(BJ)": 24.6, "ωB97M-V in C-PCM": 9.0}, "energy_without_thermal_terms_by_ωB97M-V_kJ_per_mol": -62.0, "centre": "Ge2", "centre's_charge": 1.21, "centre's_neighbours": [{"atoms": "Ge2–Sn5", "group": "SnH₃, which leaves", "length_ang": 2.619, "bond_order": 0.88, "charge": 0.55}, {"atoms": "Ge2–O1", "group": "O", "length_ang": 1.75, "bond_order": 0.93, "charge": -0.96, "hydrogen_bonds_accepted": 3, "angle_from_the_leaving_atom": 118}, {"atoms": "Ge2–O3", "group": "OH", "length_ang": 1.825, "bond_order": 0.73, "charge": -0.92, "hydrogen_bonds_accepted": 0, "angle_from_the_leaving_atom": 109}, {"atoms": "Ge2–O4", "group": "OH", "length_ang": 1.845, "bond_order": 0.67, "charge": -0.87, "hydrogen_bonds_accepted": 1, "angle_from_the_leaving_atom": 113}]}, {"point": "saddle 1", "what": "Between the two ends of its descents, Ge2–O6 forms.", "unstable_mode_per_cm": "64i", "that_mode_mostly_changes": ["Ge2–O6"], "free_energy_at_25_C_kJ_per_mol": {"ωB97M-V": 31.0, "PBE0-D3(BJ)": 33.6, "r²SCAN-D4": 24.4, "LC-ωPBE-D3(BJ)": 37.0, "ωB97M-V in C-PCM": 20.3}, "energy_without_thermal_terms_by_ωB97M-V_kJ_per_mol": -49.1, "centre": "Ge2", "centre's_charge": 1.24, "centre's_neighbours": [{"atoms": "Ge2–Sn5", "group": "SnH₃, which leaves", "length_ang": 2.62, "bond_order": 0.87, "charge": 0.53}, {"atoms": "Ge2–O1", "group": "OH", "length_ang": 1.851, "bond_order": 0.66, "charge": -0.92, "hydrogen_bonds_accepted": 0, "angle_from_the_leaving_atom": 106}, {"atoms": "Ge2–O3", "group": "OH", "length_ang": 1.821, "bond_order": 0.71, "charge": -0.88, "hydrogen_bonds_accepted": 1, "angle_from_the_leaving_atom": 121}, {"atoms": "Ge2–O4", "group": "OH", "length_ang": 1.81, "bond_order": 0.74, "charge": -0.88, "hydrogen_bonds_accepted": 0, "angle_from_the_leaving_atom": 123}, {"atoms": "Ge2–O6", "group": "O(O)", "length_ang": 2.505, "bond_order": 0.18, "charge": -0.54, "hydrogen_bonds_accepted": 2, "angle_from_the_leaving_atom": 81}]}, {"point": "intermediate 1", "what": "an adduct", "molecules": "GeSnH₇O₅⁻ + 3 H₂O", "free_energy_at_25_C_kJ_per_mol": {"ωB97M-V": 19.5, "PBE0-D3(BJ)": 21.4, "r²SCAN-D4": 10.0, "LC-ωPBE-D3(BJ)": 30.1, "ωB97M-V in C-PCM": 0.7}, "energy_without_thermal_terms_by_ωB97M-V_kJ_per_mol": -66.1, "centre": "Ge2", "centre's_charge": 1.26, "centre's_neighbours": [{"atoms": "Ge2–Sn5", "group": "SnH₃, which leaves", "length_ang": 2.641, "bond_order": 0.85, "charge": 0.49}, {"atoms": "Ge2–O1", "group": "OH", "length_ang": 1.826, "bond_order": 0.71, "charge": -0.91, "hydrogen_bonds_accepted": 0, "angle_from_the_leaving_atom": 129}, {"atoms": "Ge2–O3", "group": "OH", "length_ang": 1.849, "bond_order": 0.65, "charge": -0.86, "hydrogen_bonds_accepted": 1, "angle_from_the_leaving_atom": 119}, {"atoms": "Ge2–O4", "group": "OH", "length_ang": 1.9, "bond_order": 0.59, "charge": -0.95, "hydrogen_bonds_accepted": 0, "angle_from_the_leaving_atom": 99}, {"atoms": "Ge2–O7", "group": "O(O)", "length_ang": 2.036, "bond_order": 0.44, "charge": -0.54, "hydrogen_bonds_accepted": 1, "angle_from_the_leaving_atom": 83}]}, {"point": "saddle 2", "what": "Between the two ends of its descents, Sn5–O6 forms, Ge2–Sn5 breaks, O6–O7 breaks, H11 moves from O1 to O9 and H20 moves from O9 to O7.", "unstable_mode_per_cm": "459i", "that_mode_mostly_changes": ["O6–O7", "Sn5–O6"], "free_energy_at_25_C_kJ_per_mol": {"ωB97M-V": 72.2, "PBE0-D3(BJ)": 63.1, "r²SCAN-D4": 24.2, "LC-ωPBE-D3(BJ)": 101.5, "ωB97M-V in C-PCM": 53.6}, "energy_without_thermal_terms_by_ωB97M-V_kJ_per_mol": -5.1, "centre": "Ge2", "centre's_charge": 1.36, "centre's_neighbours": [{"atoms": "Ge2–Sn5", "group": "SnH₃(O), which leaves", "length_ang": 2.753, "bond_order": 0.62, "charge": 0.56}, {"atoms": "Ge2–O1", "group": "OH", "length_ang": 1.806, "bond_order": 0.74, "charge": -0.91, "hydrogen_bonds_accepted": 0, "angle_from_the_leaving_atom": 133}, {"atoms": "Ge2–O3", "group": "OH", "length_ang": 1.833, "bond_order": 0.67, "charge": -0.87, "hydrogen_bonds_accepted": 1, "angle_from_the_leaving_atom": 116}, {"atoms": "Ge2–O4", "group": "OH", "length_ang": 1.866, "bond_order": 0.63, "charge": -0.92, "hydrogen_bonds_accepted": 0, "angle_from_the_leaving_atom": 99}, {"atoms": "Ge2–O6", "group": "O(O)(Sn)", "length_ang": 1.951, "bond_order": 0.55, "charge": -0.56, "hydrogen_bonds_accepted": 1, "angle_from_the_leaving_atom": 62}], "other_changing_bonds": [{"atoms": "Sn5–O6", "length_ang": 2.521, "bond_order": 0.24}, {"atoms": "O6–O7", "length_ang": 1.692, "bond_order": 0.71}]}, {"point": "the products' complex", "molecules": "GeSnH₅O₄⁻ + 4 H₂O", "free_energy_at_25_C_kJ_per_mol": {"ωB97M-V": -335.9, "PBE0-D3(BJ)": -324.9, "r²SCAN-D4": -341.6, "LC-ωPBE-D3(BJ)": -334.5, "ωB97M-V in C-PCM": -342.8}, "energy_without_thermal_terms_by_ωB97M-V_kJ_per_mol": -424.4, "centre": "Ge2", "centre's_charge": 1.68, "centre's_neighbours": [{"atoms": "Ge2–Sn5", "group": "SnH₃(O), which leaves", "length_ang": 3.453, "bond_order": 0, "charge": 1.05}, {"atoms": "Ge2–O1", "group": "O", "length_ang": 1.727, "bond_order": 0.98, "charge": -1.04, "hydrogen_bonds_accepted": 2}, {"atoms": "Ge2–O3", "group": "OH", "length_ang": 1.807, "bond_order": 0.71, "charge": -0.89, "hydrogen_bonds_accepted": 0}, {"atoms": "Ge2–O4", "group": "OH", "length_ang": 1.793, "bond_order": 0.74, "charge": -0.91, "hydrogen_bonds_accepted": 0}, {"atoms": "Ge2–O6", "group": "O(Sn)", "length_ang": 1.789, "bond_order": 0.74, "charge": -1.0, "hydrogen_bonds_accepted": 1}], "imaginary_modes_counted_as_real_per_cm": ["32i"]}], "barrier": {"at_25_C_kJ_per_mol": {"ωB97M-V": 72.2, "PBE0-D3(BJ)": 63.1, "r²SCAN-D4": 24.4, "LC-ωPBE-D3(BJ)": 101.5, "ωB97M-V in C-PCM": 53.6}, "range_over_the_methods_kJ_per_mol": 77.1, "that_range_as_percent_of_ωB97M-V's_barrier": 107, "by_ωB97M-V_it_runs": "from the separate reactants to saddle 2", "its_parts_by_ωB97M-V_kJ_per_mol": {"energy_in_a_vacuum": -109.7, "the_continuum": 104.6, "zero_point_energy": 12.6, "thermal_enthalpy": -4.9, "minus_T_times_entropy": 69.6}, "the_same_rise_by_the_structures'_B3LYP-D4_kJ_per_mol": 63.2}, "rates": [{"celsius": 25, "barrier_by_ωB97M-V_kJ_per_mol": 72.2, "log10_of_the_rate_per_second_with_1_mol_per_L_of_etchant": {"ωB97M-V": 0.2, "PBE0-D3(BJ)": 1.7, "r²SCAN-D4": 8.5, "LC-ωPBE-D3(BJ)": -5.0, "ωB97M-V in C-PCM": 3.4}, "log10_of_the_dilute_rate_constant_from_the_separate_reactants_by_ωB97M-V_L_per_mol_s": 0.2}, {"celsius": 80, "barrier_by_ωB97M-V_kJ_per_mol": 84.3, "log10_of_the_rate_per_second_with_1_mol_per_L_of_etchant": {"ωB97M-V": 0.4, "PBE0-D3(BJ)": 1.7, "r²SCAN-D4": 7.4, "LC-ωPBE-D3(BJ)": -3.9, "ωB97M-V in C-PCM": 3.1}}], "other_minima": [{"point": "intermediate 2", "what": "an intermediate with the bond broken and nothing in its place", "molecules": "GeH₃O₃⁻ + SnH₄O₂ + 3 H₂O", "free_energy_at_25_C_kJ_per_mol": {"ωB97M-V": 38.2, "PBE0-D3(BJ)": 52.4, "r²SCAN-D4": 41.6, "LC-ωPBE-D3(BJ)": 67.0, "ωB97M-V in C-PCM": 27.3}, "energy_without_thermal_terms_by_ωB97M-V_kJ_per_mol": -44.1, "centre": "Ge2", "centre's_charge": 0.78, "centre's_neighbours": [{"atoms": "Ge2–Sn5", "group": "SnH₃(O), which leaves", "length_ang": 5.349, "bond_order": 0, "charge": 1.05}, {"atoms": "Ge2–O1", "group": "OH", "length_ang": 1.925, "bond_order": 0.66, "charge": -0.88, "hydrogen_bonds_accepted": 1, "angle_from_the_leaving_atom": 96}, {"atoms": "Ge2–O3", "group": "OH", "length_ang": 1.965, "bond_order": 0.59, "charge": -0.82, "hydrogen_bonds_accepted": 2, "angle_from_the_leaving_atom": 52}, {"atoms": "Ge2–O4", "group": "OH", "length_ang": 1.887, "bond_order": 0.7, "charge": -0.88, "hydrogen_bonds_accepted": 1, "angle_from_the_leaving_atom": 38}]}], "net_reaction": {"about": "That bond's reaction with the neutral reagent, between separate molecules in the continuum with no explicit water, each at 1 mol/L but for water, which is pure. The path's own products may differ from these, as by taking up water. Against eight measured equilibria, ωB97M-V's net reactions are 28 kJ/mol (109%) too favourable for the four in which HF replaces a borate's OH, and 6 (47%) off on average for the rest.", "smiles": "OO + [OH][Ge]([OH])([OH])[SnH3] >> O + [OH][Ge]([OH])([OH])[O][SnH3]", "free_energy_at_25_C_kJ_per_mol": {"ωB97M-V": -353.6, "PBE0-D3(BJ)": -337.8, "r²SCAN-D4": -350.5, "LC-ωPBE-D3(BJ)": -356.7, "CCSD(T)": -367.2, "ωB97M-V in C-PCM": -356.6}, "energy_without_thermal_terms_by_ωB97M-V_kJ_per_mol": -367.5}, "other_saddles_or_held_points": {"about": "These are the structures' own B3LYP-D4 energies, with no thermal terms, above the reactants' complex. None is on the paths above.", "list": [{"between": ["the reactants' complex", "an intermediate with the bond whole"], "is_a_saddle": false, "energy_kJ_per_mol": 36.1, "changing_bonds_ang": ["Sn–O 3.65"]}, {"between": ["intermediate 2", "an intermediate with the bond whole"], "is_a_saddle": true, "energy_kJ_per_mol": 51.5, "changing_bonds_ang": ["Ge–Sn 3.24"]}, {"between": ["intermediate 1", "an intermediate with the bond whole"], "is_a_saddle": true, "energy_kJ_per_mol": 52.3, "changing_bonds_ang": ["Ge–O 2.50", "Sn–O 2.51"]}]}, "starts_in_the_search": 7776, "series": ["M(OH)₃–M′H₃, in which what changes is the elements M and M′", "Ge(OH)₃–SnH₃ with each etchant"], "structures_ang": {"the separate cluster": ["O -2.094 -0.642 -0.150", "Ge -0.361 -0.566 0.392", "O 0.138 -2.298 0.310", "O -0.402 -0.466 2.198", "Sn 1.116 1.217 -0.856", "H -2.398 0.211 -0.502", "H 0.283 -2.593 -0.602", "H -0.485 0.450 2.508", "H 2.706 1.077 -0.251", "H 0.452 2.754 -0.523", "H 1.045 0.856 -2.523"], "the reactants' complex": ["O -0.366 0.744 -0.242", "Ge -0.357 -0.817 0.549", "O -0.717 -2.092 -0.706", "O 1.422 -1.085 0.960", "Sn -1.939 -1.164 2.607", "O 0.679 -0.784 -2.834", "O 0.014 0.500 -2.786", "O 2.822 -0.250 -1.278", "O 1.845 2.187 -0.328", "O -2.372 2.270 0.593", "H 1.538 -0.609 -2.348", "H -0.280 -1.819 -1.543", "H 1.567 -1.937 1.403", "H -3.443 -0.419 2.264", "H -2.170 -2.835 2.899", "H -1.234 -0.428 3.982", "H -0.192 0.609 -1.785", "H 2.449 -0.691 -0.479", "H 2.645 0.698 -1.079", "H 1.661 2.894 -0.964", "H 0.984 1.671 -0.255", "H -2.939 1.668 1.098", "H -1.618 1.688 0.273"], "saddle 1": ["O 1.559 -0.491 3.004", "Ge 0.589 0.022 1.514", "O -0.915 -0.981 1.737", "O 0.235 1.646 2.231", "Sn 2.166 -0.333 -0.547", "O -0.865 1.011 -0.270", "O -2.226 0.938 0.263", "O -1.068 -2.800 -0.336", "O -1.153 -0.768 -2.133", "O -0.416 3.529 -0.888", "H 2.032 -1.321 2.837", "H -0.973 -1.678 1.036", "H -0.298 2.136 1.584", "H 1.843 0.847 -1.740", "H 3.786 -0.185 -0.003", "H 1.918 -1.902 -1.179", "H -2.113 0.210 0.916", "H -1.077 -2.117 -1.058", "H -0.201 -3.226 -0.412", "H -0.992 -0.034 -1.444", "H -0.368 -0.761 -2.699", "H -0.849 3.692 -1.738", "H -0.614 2.565 -0.675"], "intermediate 1": ["O 0.299 2.918 -0.645", "Ge 0.766 1.512 0.422", "O 1.621 0.202 -0.564", "O 2.371 2.444 0.833", "Sn -0.018 0.941 2.879", "O -1.519 0.908 -1.406", "O -1.012 0.647 -0.062", "O -0.574 -3.218 -1.690", "O 0.222 -0.737 -2.681", "O -1.554 -1.902 0.472", "H -0.476 2.634 -1.163", "H 2.567 0.413 -0.616", "H 2.790 2.055 1.615", "H -0.352 -0.734 3.064", "H 1.218 1.354 4.003", "H -1.432 1.816 3.306", "H -1.334 -0.942 0.286", "H -1.329 -3.615 -2.151", "H -0.046 -1.648 -2.421", "H 0.844 -0.449 -1.966", "H -0.968 0.296 -1.967", "H -0.957 -2.810 -0.870", "H -1.126 -2.087 1.321"], "saddle 2": ["O 0.769 0.851 -1.832", "Ge 0.346 -0.742 -1.096", "O 1.852 -1.445 -0.323", "O 0.472 -1.581 -2.758", "Sn -2.041 -1.834 -0.266", "O -0.407 -0.116 0.591", "O 0.277 0.914 1.747", "O -2.124 2.076 -0.104", "O 0.724 2.937 0.050", "O 2.183 -0.987 2.388", "H 0.762 1.587 -1.180", "H 2.418 -1.864 -0.990", "H 0.100 -2.475 -2.719", "H -1.877 -2.813 1.135", "H -3.381 -0.782 -0.081", "H -2.404 -2.894 -1.588", "H -0.516 1.037 2.296", "H -1.450 2.771 -0.183", "H -1.593 1.281 0.117", "H 0.608 2.268 0.776", "H 1.574 3.367 0.220", "H 1.504 -0.276 2.349", "H 2.203 -1.281 1.451"], "the products' complex": ["O 1.434 -0.325 0.695", "Ge 0.846 1.240 0.265", "O 2.141 2.474 0.014", "O -0.103 2.074 1.537", "Sn 0.283 0.749 -3.106", "O -0.204 1.223 -1.183", "O -2.122 -0.627 -0.383", "O -1.914 0.101 2.313", "O 0.102 -2.325 -0.392", "O 0.431 -1.243 2.952", "H -1.460 -1.357 -0.392", "H 2.838 2.145 -0.575", "H -0.804 1.465 1.877", "H 0.817 -0.871 -3.066", "H 1.497 1.863 -3.551", "H -1.210 0.976 -3.894", "H -1.161 -0.462 2.615", "H -2.073 -0.191 1.384", "H 0.390 -2.205 2.847", "H -1.584 0.128 -0.720", "H 0.361 -2.372 -1.324", "H 0.641 -1.559 -0.014", "H 0.853 -0.902 2.100"], "intermediate 2": ["O 2.390 -2.038 -0.460", "Ge 2.414 -0.302 0.370", "O 0.809 -0.611 1.462", "O 1.359 0.498 -0.974", "Sn -2.649 0.987 -0.777", "O -1.232 -0.517 -0.965", "O -1.342 -1.388 0.195", "O 0.652 3.010 -0.350", "O 0.178 1.987 2.252", "O 0.148 -3.513 -0.923", "H 0.285 2.442 1.388", "H 1.023 -1.148 2.241", "H 0.462 0.090 -1.025", "H -4.120 0.198 -1.124", "H -2.495 1.517 0.830", "H -2.101 2.061 -1.979", "H 0.369 1.044 2.033", "H 3.142 -2.560 -0.140", "H -0.166 3.180 -0.842", "H 0.930 2.090 -0.628", "H -0.533 -1.107 0.741", "H -0.518 -2.899 -0.551", "H 0.995 -3.021 -0.773"]}, "run_times": ["search by a learned potential (OrbMol-v2) plus a model of solvation, 4 runs (11 to 23 atoms): 81 to 1,084 s each on 16 vCPUs (AMD EPYC, Intel Xeon).", "convergence of saddles, with the descents to their ends, by B3LYP-D4 in C-PCM water, in PySCF, 8 runs (23 atoms): 354 to 2,752 s each on 8 vCPUs (AMD EPYC, Intel Xeon).", "relaxation of the lowest candidates by B3LYP-D4 in C-PCM water, in PySCF, 4 runs (23 atoms): 255 to 543 s each on 8 vCPUs (AMD EPYC, Intel Xeon).", "vibrations by B3LYP-D4 in C-PCM water, in PySCF, 7 runs (12 to 23 atoms): 130 to 977 s each on 16 vCPUs (AMD EPYC, Intel Xeon).", "def2-TZVPD single points in PySCF, in four functionals in SMD water, and in ωB97M-V also in C-PCM and a vacuum, 13 runs (3 to 23 atoms): 18 to 1,197 s each on 4 vCPUs (AMD EPYC, Intel Xeon).", "relaxation of the lowest candidates by B3LYP-D4 in C-PCM water, in PySCF, 5 runs (3 to 12 atoms): 17 to 316 s each on 4 vCPUs (AMD EPYC, Intel Xeon).", "vibrations by B3LYP-D4 in C-PCM water, in PySCF, 4 runs (3 to 12 atoms): 7 to 258 s each on 4 vCPUs (AMD EPYC).", "search by a learned potential (OrbMol-v2) plus a model of solvation, 2 runs (3 to 4 atoms): 10 to 60 s each on 4 vCPUs (AMD EPYC)."]}